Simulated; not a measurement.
{"formula": "YNi2In2", "space_group": "P4/nmm", "property": "relaxed structure and formation energy", "method": {"name": "r²SCAN", "program": "dft", "known_error": "On alloys and other crystals with few anions or none in our tests, it missed measured formation enthalpies by 0.05 eV per atom and volumes by 1.5% on average. Its competing phases and elements may have used any of our builds. Put on one zero, their energies agreed within 0.13 meV per atom in nine of ten, but about one magnetic run in fifty ended in another state."}, "notes": ["The hull is built from a list of measured and predicted phases of these elements, in the same method. Most of those were relaxed by a learned potential and then loosely by DFT, which in a few left the potential's cell as it was.", "In our tests the cohesive energies of 22 transition metals missed by 0.4 eV per atom on average, and a compound carries its elements' errors in proportion.", "The states at the Fermi level are averaged over about 0.1 eV.", "A label such as Ni1 counts that element's sites, in the structure's order.", "The formation energy is relative to hcp Y (ferromagnetic in r²SCAN, unlike the real metal; the moments lower that metal by about 40 meV per Y atom), ferromagnetic fcc Ni and tetragonal In.", "Our list of phases has no other structure of this formula, so none was compared."], "structure": {"origin_choice": 2, "cell": {"a": 4.411, "c": 9.913}, "sites": [["Y", "2c", 0.25, 0.25, 0.2334], ["Ni", "2a", 0.75, 0.25, 0], ["Ni", "2c", 0.25, 0.25, 0.6309], ["In", "2b", 0.75, 0.25, 0.5], ["In", "2c", 0.25, 0.25, 0.8777]], "relaxed_in": "r²SCAN", "before_relaxation": {"source": "a guess, made by putting other elements into a known structure and scaling its cell", "space_group": "P4/nmm", "origin_choice": 2, "cell": {"a": 4.31, "c": 10.515}, "sites": [["Y", "2c", 0.25, 0.25, 0.2481], ["Ni", "2a", 0.75, 0.25, 0], ["Ni", "2c", 0.25, 0.25, 0.6349], ["In", "2b", 0.75, 0.25, 0.5], ["In", "2c", 0.25, 0.25, 0.8725]]}}, "values": {"formation_energy_eV_per_atom": -0.323, "energy_above_hull_meV_per_atom": 129, "cohesive_energy_eV_per_atom": 3.97, "band_gap_eV": 0.0, "states_at_fermi_level_per_eV_per_atom": 0.69, "unenhanced_sommerfeld_coefficient_mJ_per_K2_per_mol_of_atoms": 1.62, "density_g_per_cm3": 7.51, "volume_Å3_per_atom": 19.29, "magnetic_order": "none", "dimensions_of_bonding": 3, "is_polar": false, "nearest_neighbours_Å": {"Ni–In": 2.45, "Y–Ni": 3.2}, "neighbours": {"Y": "8 Ni (4 at 3.20 and 4 at 3.40 Å) and 9 In (4 at 3.31, 4 at 3.44 and 1 at 3.53 Å)", "Ni1": "4 In at 2.52 Å, 4 Ni at 3.12 Å and 4 Y at 3.20 Å", "Ni2": "5 In (1 at 2.45 and 4 at 2.56 Å) and 4 Y at 3.40 Å", "In1": "4 Ni at 2.56 Å, 4 In at 3.12 Å and 4 Y at 3.44 Å [distorted cuboctahedron]", "In2": "5 Ni (1 at 2.45 and 4 at 2.52 Å) and 4 Y at 3.31 Å"}, "lowest_mixture_of_other_formulas": [{"formula": "YNiIn2", "space_group": "Cmcm", "share_of_atoms": 0.6, "formation_energy_eV_per_atom": -0.535, "structure_is_from": "the Materials Project"}, {"formula": "YNi4In", "space_group": "F-43m", "share_of_atoms": 0.3, "formation_energy_eV_per_atom": -0.362, "structure_is_by_analogy": true}, {"formula": "NiIn", "space_group": "P6/mmm", "share_of_atoms": 0.1, "formation_energy_eV_per_atom": -0.222, "structure_is_from": "the Materials Project"}], "energy_above_that_mixture_meV_per_atom": 129}, "notes_on_the_results": {"notes": ["DFT reaches this structure both by itself and after a learned potential has taken the relaxation's first steps. No distortion of lower symmetry was looked for, except any that an order of spins or orbitals brings, so the crystal may be unstable against one.", "No lower state came from starting with parallel or opposed spins."]}, "run_times": {"relaxation_and_ground_state": ["The learned potential PET-OMat, first guess at the structure, which DFT may not use (10 atoms): 8 s on 4 vCPUs (Intel Xeon).", "r²SCAN single point, 10 runs (10 atoms): from 10 s (196 k-points, light settings) to 25 s (192 k-points, spin-polarised, light settings) on 4 vCPUs (AMD EPYC), summing to 2.5 min.", "r²SCAN single point, 3 runs (20 atoms, spin-polarised, light settings): from 19 s (98 k-points) to 32 s (96 k-points) on 16 vCPUs (AMD EPYC), summing to 70 s.", "r²SCAN relaxation, 3 runs (10 atoms): from 17 s (100 k-points, 5 steps) to 25 s (196 k-points, 6 steps) on 4 vCPUs (AMD EPYC), summing to 65 s.", "r²SCAN relaxation (10 atoms, 486 k-points, 5 steps): 12 s on 16 vCPUs (AMD EPYC).", "r²SCAN single point with band energies (10 atoms, 256 k-points, bands at 126 k-points): 11 s on 16 vCPUs (AMD EPYC).", "Together these used 40 vCPU-minutes."]}}